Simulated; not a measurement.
{"formula": "Mn3Fe3Ge2", "space_group": "P-6m2", "property": "optical response and colour of a metal", "method": {"name": "r²SCAN", "program": "dft", "known_error": "In our tests on 21 metals, its reflectance near 633 nm missed the measured one by 4 percentage points in the median, but by 19 to 28 in copper, TiN and AuAl₂, and in an earlier test by 38 in VN."}, "notes": ["The spectrum is that of independent particles, without local fields or spin–orbit coupling. The free electrons' damping isn't calculated, but taken as 0.1 eV. The transitions between bands are smeared by 0.1 eV, and their lifetimes, which would smooth peaks and dips, are left out.", "A reflectance is a flat surface's at normal incidence, and the colour is that of its mirror reflection in daylight. They and ε are means over polarisations. The film is free-standing and has that mean ε, and the sunlight is AM1.5G. The sphere is far smaller than the wavelength, and a value for a range is a mean over photon energy.", "These are the figures of the magnetic order that is given, and can change much with that order. The plasma energy and colour can be far off if the moments are false. Its magnetic order, with its orbitals, has less symmetry than the structure, and so adds to any difference between polarisations. Domains, or warmth, would average that part out.", "The lowest plasmon is taken as the first energy at which ε₁ rises through zero with an ε₂ under 2, or under 5 if that zero is sharp. The strongest peak of energy loss can lie far higher. Over 8 eV ε₁ often grazes zero, so the plasmon can be many eV wide, and another zero could have counted. Its energy hasn't been tested against measurement.", "The remaining notes are on the crystal's structure and ground state.", "r²SCAN puts the magnetic metals Cr, Fe and Co too low in energy beside many of their compounds, so one that has been made can seem unstable, most of all where that element is among its competing phases.", "A non-collinear magnetic order, of which none was calculated, may be lower.", "r²SCAN can give a metal moments that are too large, or that the real one lacks, and can choose the wrong order.", "r²SCAN's large moments on Mn made several metals' volumes over 5% too large in our tests."], "caution": "The crystal's structure or ground state is in some doubt; see the notes after the results.", "structure": {"cell": {"a": 5.259, "c": 4.348}, "sites": [["Mn", "3j", 0.5005, 0.4995, 0], ["Fe", "3k", 0.8279, 0.1721, 0.5], ["Ge", "1a", 0, 0, 0], ["Ge", "1d", "1/3", "2/3", 0.5]], "relaxed_in": "r²SCAN", "starting_structure": "a calculated one from the Alexandria database"}, "values": {"unscreened_plasma_energy_of_free_electrons_eV": 3.13, "polarisation_of_plasmon_and_onset": "along c", "lowest_plasmon_eV": 17.75, "interband_onset_eV": null, "reflectance_percent": {"450 nm": 49, "550 nm": 54, "633 nm": 56, "650 nm": 56}, "permittivity_at_633_nm": {"ε1": 0.69, "ε2": 24}, "interband_ε2": {"0.5 eV": 59, "0.75 eV": 46, "1 eV": 37, "1.25 eV": 30, "1.5 eV": 26, "2 eV": 23, "3 eV": 14, "5 eV": 9.0}, "colour_CIELAB": {"L*": 78, "a*": 0, "b*": 5, "C*": 5}, "sunlight_absorbed_by_an_opaque_piece_percent": 43, "daylight_through_a_10_nm_film_percent": 22, "width_of_hyperbolic_range_eV": null, "absorption_of_a_small_sphere_in_water_um2_per_um3": {"400 to 700 nm": 15, "700 to 1350 nm": 4.8}, "mean_interband_ε2_from_800_to_2500_nm": 38}, "ground_state": {"method": "r²SCAN", "program": "dft", "energy_above_hull_meV_per_atom": 96, "magnetic_order": "ferrimagnetic"}, "notes_on_the_results": {"notes": ["The free electrons' plasma energy is 3.13 eV (2.8 across c and 3.7 along c). The plasmon is given for light polarised along c, where the crystal conducts best. That polarisation's ε₁ first rises through zero at 0.89 eV, but with an ε₂ of 39 that is too damped to count as a plasmon. The lowest zero that is sharp, or has little loss, is the plasmon at 17.75 eV.", "For light polarised along c, the ε₂ of the transitions between bands is already over 1 at 0.3 eV, the lowest energy that is looked at, so no onset is given. A clear window, in which it stays under 1 just above the plasmon, is looked for only where the plasmon lies under 5 eV.", "The absorption of a small sphere of it in water has no strong, clear peak between 0.5 and 5 eV, but rises to 51 μm² per μm³ by 5 eV. The sphere's plasmon needs ε₁ near −3.5 and a small ε₂.", "From 2.47 eV to 4.23 eV, ε₁ is negative for one polarisation and positive for another, and that is the widest of several such stretches. But to count as hyperbolic it has to be larger in size than ε₂ in both, and no such range is 0.05 eV wide. Within that stretch it comes nearest at 3.52 eV, where ε is 0.17 + 12i across c and 0.72 + 11i along c.", "The order of its spins splits polarisations that the structure makes alike, so its contrast between polarisations and any hyperbolic range may owe something to that order, and aren't given as values.", "The remaining notes are on the crystal's structure and ground state.", "In its magnetic order, a distortion shifts atoms by up to 0.03 Å, which is averaged out in the structure that is given."]}, "run_times": {"this_property": ["r²SCAN single point with independent-particle optics (8 atoms, 864 k-points, 64 empty bands, spin-polarised): 16 min on 16 vCPUs (AMD EPYC)."]}}